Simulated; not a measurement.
{"formula": "Ti8ON7", "space_group": "Fm-3m", "property": "relaxed structure and formation energy", "method": {"name": "r²SCAN", "program": "dft", "known_error": "On compounds other than oxides and halides in our tests, it missed measured formation enthalpies by 0.06 eV per atom and volumes by 1.6% on average. Its competing phases and elements may have used one too. Put on one zero, their energies agreed within 0.13 meV per atom in nine of ten, but about one magnetic run in fifty ended in another state."}, "notes": ["A learned potential took the relaxation's first steps, and DFT finished it. No distortion of lower symmetry was looked for, except any that an order of spins or orbitals brings, so the crystal may be unstable against one.", "The hull is built from a list of measured and predicted phases of these elements, in the same method. Most of those were relaxed by a learned potential and then loosely by DFT, which in a few left the potential's cell as it was.", "In our tests the cohesive energies of 22 transition metals missed by 0.4 eV per atom on average, and a compound carries its elements' errors in proportion.", "The states at the Fermi level are averaged over about 0.1 eV.", "A label such as Ti1 counts that element's sites, in the structure's order.", "The formation energy is relative to ω-Ti (lower in r²SCAN than its usual form), O₂ molecules and N₂ molecules.", "Our list of phases has no other structure of this formula, so none was compared."], "values": {"formation_energy_eV_per_atom": -2.049, "energy_above_hull_meV_per_atom": 2, "cohesive_energy_eV_per_atom": 6.66, "band_gap_eV": 0.0, "states_at_fermi_level_per_eV_per_atom": 0.39, "unenhanced_sommerfeld_coefficient_mJ_per_K2_per_mol_of_atoms": 0.92, "density_g_per_cm3": 5.41, "volume_Å3_per_atom": 9.54, "magnetic_order": "none", "dimensions_of_bonding": 3, "is_polar": false, "nearest_neighbours_Å": {"Ti–N": 2.03, "Ti–O": 2.22}, "neighbours": {"Ti1": "6 N at 2.12 Å [TiN₆ octahedron]", "Ti2": "5 N (1 at 2.03 and 4 at 2.12 Å) and 1 O at 2.22 Å [TiN₅O octahedron]", "O": "6 Ti at 2.22 Å", "N1": "6 Ti at 2.03 Å", "N2": "6 Ti at 2.12 Å"}, "shortest_distances_of_other_pairs_Å": {"Ti–Ti": 2.87}, "lowest_mixture_of_other_formulas": [{"formula": "TiN", "space_group": "Fm-3m", "share_of_atoms": 0.875, "formation_energy_eV_per_atom": -1.943, "structure_is_from": "the Materials Project"}, {"formula": "TiO", "space_group": "P-62m", "share_of_atoms": 0.125, "formation_energy_eV_per_atom": -2.804, "structure_is_from": "the Materials Project"}], "energy_above_that_mixture_meV_per_atom": 2}, "structure": {"cell": {"a": 8.483}, "sites": [["Ti", "8c", 0.25, 0.25, 0.25], ["Ti", "24e", 0.2612, 0, 0], ["O", "4a", 0, 0, 0], ["N", "4b", 0.5, 0.5, 0.5], ["N", "24d", 0, 0.25, 0.25]], "relaxed_in": "r²SCAN", "before_relaxation": {"source": "an ordered model of a disordered alloy, made by putting other elements into a structure from the Materials Project or the Crystallography Open Database and relaxing it with the learned potential PET-OMat", "space_group": "Fm-3m", "cell": {"a": 8.522}, "sites": [["Ti", "8c", 0.25, 0.25, 0.25], ["Ti", "24e", 0.26, 0, 0], ["O", "4a", 0, 0, 0], ["N", "4b", 0.5, 0.5, 0.5], ["N", "24d", 0, 0.25, 0.25]]}}, "notes_on_the_results": {"notes": ["No lower state came from starting with parallel spins."]}, "run_times": {"relaxation_and_ground_state": ["The learned potential PET-MAD, first guess at the structure, which DFT may not use (16 atoms): 13 s on 4 vCPUs (AMD EPYC).", "r²SCAN single point, 5 runs (16 atoms): from 5 s (6×6×6 k-mesh, spin-polarised, light settings) to 13 s (11×11×11 k-mesh) on 4 vCPUs, summing to 37 s.", "r²SCAN relaxation (16 atoms, 6×6×6 k-mesh, 6 steps): 16 s on 4 vCPUs (Intel Xeon Platinum 8488C).", "r²SCAN single point with band energies (16 atoms, 7×7×7 k-mesh, bands at 68 k-points): 17 s on 4 vCPUs (Intel Xeon Platinum 8375C).", "Together these used 5.5 vCPU-minutes."]}}